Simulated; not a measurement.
{"formula": "BaCu2SnS4", "space_group": "P3_121", "property": "electric field gradients and quadrupole couplings", "method": {"name": "r²SCAN", "program": "dft", "known_error": "In our tests on 74 crystals, 83 quadrupole couplings of various elements lay typically 10% from the measured ones, and within 25% four times in five, though small ones can be far off."}, "notes": ["The gradients are for atoms at rest. Vzz is the tensor's principal value of largest size. A coupling is the size of eQVzz/h, for the isotope's tabulated quadrupole moment Q (Stone, IAEA, INDC(NDS)-0833, 2021). A site's number counts its element's sites in the structure's order.", "Spin–orbit coupling is left out, which can move the gradients at and beside Sn. In our tests it moved some heavy elements' by next to nothing, and Bi's in Bi₂Se₃ by over half.", "The remaining notes are on the crystal's structure and ground state.", "r²SCAN puts Cu's and Ag's filled d levels too high, so such a compound's gap is typically 0.6 to 1.1 eV too narrow, and can close."], "caution": "Some of these results are doubtful; see the notes after them.", "structure": {"cell": {"a": 6.389, "c": 15.718}, "sites": [["Ba", "3a", 0.4261, 0, "1/3"], ["Cu", "6c", 0.0635, 0.4321, 0.4214], ["Sn", "3b", 0.2945, 0, "5/6"], ["S", "6c", 0.0601, 0.5582, 0.0469], ["S", "6c", 0.1124, 0.7653, 0.502]], "relaxed_in": "r²SCAN", "starting_structure": "a calculated one from the Materials Project"}, "values": {"sites": {"Ba": {"Vzz_1e21_V_per_m2": 7.57, "asymmetry": 0.35, "isotope": "137Ba", "quadrupole_coupling_size_MHz": 43.2, "highest_NQR_line_MHz": 22.0}, "Cu": {"Vzz_1e21_V_per_m2": -1.57, "asymmetry": 0.51, "Vzz_axis": "towards a neighbouring S", "isotope": "63Cu", "quadrupole_coupling_size_MHz": 8.34, "highest_NQR_line_MHz": 4.35}, "Sn": {"Vzz_1e21_V_per_m2": 5.67, "asymmetry": 0.19}, "S1": {"Vzz_1e21_V_per_m2": 12.2, "asymmetry": 0.71, "isotope": "33S", "quadrupole_coupling_size_MHz": 20.5, "highest_NQR_line_MHz": 11.1}, "S2": {"Vzz_1e21_V_per_m2": 11.8, "asymmetry": 0.81, "isotope": "33S", "quadrupole_coupling_size_MHz": 19.9, "highest_NQR_line_MHz": 11.0}}}, "ground_state": {"method": "r²SCAN", "program": "dft", "energy_above_hull_meV_per_atom": 0, "magnetic_order": "none"}, "notes_on_the_results": {"notes": ["By Löwdin's projections, Cu's d orbitals hold 9.80 electrons, and dxy + dx²−y² − (dxz + dyz)/2 − dz² is +0.02, with z along the axis of Vzz. These counts move charge from anions to cations, so they compare only between sites with like neighbours, and to about 0.03 electron. A positive imbalance makes Vzz more positive, but uneven p orbitals, which aren't counted, often outweigh it.", "Where the asymmetry is near 1, Vzz's sign and axis say little."]}, "run_times": {"this_property": ["r²SCAN single point with electric field gradients (24 atoms, 72 k-points): 38 s on 4 vCPUs (AMD EPYC).", "r²SCAN single point (24 atoms, 72 k-points): 54 s on 4 vCPUs (AMD EPYC).", "Together these used 6.1 vCPU-minutes."]}}